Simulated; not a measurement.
{"formula": "Hf2TaN4", "space_group": "Fd-3m", "property": "Bader charges", "method": {"name": "r²SCAN, with Bader's analysis of the density", "program": "our DFT code", "known_error": "In our tests on over 100 crystals, our DFT code's and VASP's mean charges of an element differed by 0.01 e in the median, and by about 0.3 e at most, in perchlorates, where our DFT code's match a calculation with all the electrons."}, "notes": ["A Bader charge is not an oxidation state: in a salt it's usually smaller, and in an alloy it also counts how the atoms share the space.", "Our own script averages the atoms' charges, and gives any maximum of the density on a bond between two like atoms of a non-metal or metalloid to those atoms.", "Electrons between the atoms, as in an electride, count as an atom's unless the density has a maximum there.", "The values leave out spin–orbit coupling."], "structure": {"origin_choice": 2, "cell": {"a": 8.93}, "sites": [["Hf", "16c", 0, 0, 0], ["Ta", "8b", 0.375, 0.375, 0.375], ["N", "32e", 0.2471, 0.2471, 0.2471]], "relaxed_in": "r²SCAN", "starting_structure": "a calculated one from the Alexandria database"}, "values": {"mean_charges_e": {"Hf": 2.33, "Ta": 2.48, "N": -1.78}, "mean_basin_volumes_Å3": {"Hf": 10.6, "Ta": 12.4, "N": 13.9}}, "ground_state": {"method": "r²SCAN", "program": "our DFT code", "energy_above_hull_meV_per_atom": 104, "magnetic_order": "none"}, "run_times": {"this_property": ["Our DFT code, r²SCAN single point with Bader charges (14 atoms, 8×8×8 k-mesh): 18 s on 4 vCPUs (AMD EPYC)."]}}